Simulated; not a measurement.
{"material": "amorphous Sc₀.₉Zr₀.₁O₁.₅₅ on Si", "family": "amorphous insulators on silicon, germanium and other cubic channels", "design": {"channel": "Si", "host": "Sc", "guest": "Zr", "share": 0.1, "nitrogen": 0}, "what": "one periodic stack of amorphous Sc₀.₉Zr₀.₁O₁.₅₅ and Si(001), with two interfaces", "formula": "Sc42Zr5O89Si88", "method": "A stack is periodic, with two abrupt interfaces on Si(001), and has no native oxide, interlayer, hydrogen or fixed charge. The insulator has just enough extra anions to take the electrons of the faces' cut bonds. The insulator was melted and quenched between the faces by the learned potential PET-MAD, with every mass set to 25 u, under restraints that keep the channel whole, its back bonds free of anions, the anions apart and the film unpolarised. Then r²SCAN relaxed it for up to about eight steps at one k-point, with the channel's inner planes held, and lined up the two sides by the potentials at their atoms. The insulator's edges are medians over 6 cells of the glass alone, which PET-MAD quenched and r²SCAN relaxed. They are from PBE0 with 1/ε∞ of exact exchange, in one snapshot of PET-MAD's zero-point and 300 K vibrations. The channel's edges are HSE06's at r²SCAN's lattice, with the valence edge raised as spin–orbit coupling raises r²SCAN's. The code is our DFT code, but for the channel's lattice and spin–orbit shift and the glass's ε∞, which are VASP's.", "check_against_measurements": {"summary": "This method failed its check, against internal photoemission from one group on 12 channels and photoemission from seven groups on silicon. Between channels, a change in the insulator's conduction edge over the channel's valence edge was 0.68 eV off (root mean square), where 0.5 was allowed and predicting no change gives 0.70. A change of insulator was 0.69 eV off for electrons, against 0.64, and 0.87 for holes, against 0.92. Without silica, both were about twice as far off as predicting no change. Against internal photoemission, the conduction edges of insulators other than silica lay 0.5 eV too low on silicon, on average, and 0.5 eV too high on germanium. Barriers for holes were 0.7 eV too high on average, and Al₂O₃'s and HfO₂'s on silicon 0.9 to 2.3 eV too high. Nine of the alloy channels weren't compared, SiGe among them. The channel's gap, which the barrier for electrons subtracts, is unchecked, as are the density, the permittivity and the bonds.", "properties": {}}, "caveats": ["The potential feels no long-range field, and it sets where the ions near the interface end up, and so the interface's dipole. Melting eight pairs again in r²SCAN moved their mean barriers by up to 0.7 eV, and the standard errors leave that out.", "A stack has a gap if r²SCAN gives it over 0.3 eV at its one k-point. The others are averaged in, and the mean is unsound if they are the majority.", "By our own rule, a cell is partly crystallised if its cations' strongest Bragg peak is over half a perfect crystal's. Glassy ones have 0.15 to 0.4 of it, and some lie between.", "The hybrid's gaps of these glasses can miss those of real films by about 2 eV either way. Silica's is 9.9 eV against a measured 8.9 (Afanas'ev and Stesmans, 2000)."], "against_photoemission": "This very pair wasn't compared. In the check's Sc₂O₃ on Si, the insulator's conduction edge over the channel's valence edge is 0.33 eV below one group's measured value, and the barrier for holes is 0.51 eV above what follows from that group's gap of the insulator. This design may miss by another amount.", "this_stack": {"electron_barrier_ev": 1.061, "hole_barrier_ev": 3.646, "r2scan_gap_at_one_k_point_ev": 1.272}, "mean_of_all_stacks": {"electron_barrier_ev": 1.635, "hole_barrier_ev": 3.072, "percent_with_a_gap": 100.0}, "partly_crystallised": false, "strongest_bragg_peak_of_the_cations": 0.33, "mean_atom_of_the_channel_faces": {"bonds_to_insulator_anions": 2.0, "bonds_to_insulator_cations": 0.0, "bonds_along_the_face": 0.0, "share_with_under_four_bonds": 0.0}, "largest_force_left_ev_angstrom": 0.119, "quench_ps": 13.8, "structure_from_learned_potential": {"lattice_angstrom": [[10.88, 0.0, 0.0], [0.0, 10.88, 0.0], [0.0, 0.0, 31.792]], "sites_fractional": [["Si", 0.015, 0.0283, 0.4321], ["Si", 0.2301, 0.2341, 0.4309], ["Si", 0.9857, 0.4657, 0.42], ["Si", 0.2779, 0.7785, 0.4281], ["Si", 0.5013, 0.9731, 0.4307], ["Si", 0.7727, 0.2627, 0.4246], ["Si", 0.5324, 0.5111, 0.4313], ["Si", 0.7379, 0.7241, 0.4283], ["Si", 0.1326, 0.3641, 0.381], ["Si", 0.3836, 0.1246, 0.3914], ["Si", 0.1242, 0.8802, 0.389], ["Si", 0.3786, 0.6196, 0.3898], ["Si", 0.6273, 0.373, 0.3845], ["Si", 0.8776, 0.1191, 0.3839], ["Si", 0.6318, 0.8668, 0.3847], ["Si", 0.8796, 0.6227, 0.3845], ["Si", 0.9988, 0.2461, 0.3405], ["Si", 0.253, 0.004, 0.345], ["Si", 0.0032, 0.7537, 0.3438], ["Si", 0.2541, 0.5019, 0.3432], ["Si", 0.4978, 0.2484, 0.344], ["Si", 0.7498, 0.9968, 0.3422], ["Si", 0.4988, 0.7461, 0.3432], ["Si", 0.7513, 0.5, 0.3417], ["Si", 0.125, 0.125, 0.2994], ["Si", 0.375, 0.375, 0.2994], ["Si", 0.125, 0.625, 0.2994], ["Si", 0.375, 0.875, 0.2994], ["Si", 0.625, 0.125, 0.2994], ["Si", 0.875, 0.375, 0.2994], ["Si", 0.625, 0.625, 0.2994], ["Si", 0.875, 0.875, 0.2994], ["Si", 0.0, 0.0, 0.2567], ["Si", 0.25, 0.25, 0.2567], ["Si", 0.0, 0.5, 0.2567], ["Si", 0.25, 0.75, 0.2567], ["Si", 0.5, 0.0, 0.2567], ["Si", 0.75, 0.25, 0.2567], ["Si", 0.5, 0.5, 0.2567], ["Si", 0.75, 0.75, 0.2567], ["Si", 0.125, 0.375, 0.2139], ["Si", 0.375, 0.125, 0.2139], ["Si", 0.125, 0.875, 0.2139], ["Si", 0.375, 0.625, 0.2139], ["Si", 0.625, 0.375, 0.2139], ["Si", 0.875, 0.125, 0.2139], ["Si", 0.625, 0.875, 0.2139], ["Si", 0.875, 0.625, 0.2139], ["Si", 0.0, 0.25, 0.1711], ["Si", 0.25, 0.0, 0.1711], ["Si", 0.0, 0.75, 0.1711], ["Si", 0.25, 0.5, 0.1711], ["Si", 0.5, 0.25, 0.1711], ["Si", 0.75, 0.0, 0.1711], ["Si", 0.5, 0.75, 0.1711], ["Si", 0.75, 0.5, 0.1711], ["Si", 0.125, 0.125, 0.1283], ["Si", 0.375, 0.375, 0.1283], ["Si", 0.125, 0.625, 0.1283], ["Si", 0.375, 0.875, 0.1283], ["Si", 0.625, 0.125, 0.1283], ["Si", 0.875, 0.375, 0.1283], ["Si", 0.625, 0.625, 0.1283], ["Si", 0.875, 0.875, 0.1283], ["Si", 0.0007, 0.0028, 0.083], ["Si", 0.2443, 0.2501, 0.0849], ["Si", 0.9978, 0.5049, 0.0858], ["Si", 0.2529, 0.7443, 0.0844], ["Si", 0.4974, 0.004, 0.0819], ["Si", 0.7536, 0.2451, 0.0829], ["Si", 0.5011, 0.5031, 0.085], ["Si", 0.7456, 0.7543, 0.0852], ["Si", 0.1261, 0.385, 0.043], ["Si", 0.3542, 0.1207, 0.0388], ["Si", 0.1177, 0.8614, 0.0428], ["Si", 0.3833, 0.6267, 0.0384], ["Si", 0.622, 0.3731, 0.0433], ["Si", 0.8875, 0.132, 0.0345], ["Si", 0.6331, 0.8802, 0.0381], ["Si", 0.8639, 0.6237, 0.0438], ["Si", 0.9854, 0.3023, 0.9935], ["Si", 0.2518, 0.9555, 0.9952], ["Si", 0.9775, 0.7497, 0.9988], ["Si", 0.2738, 0.4802, 0.9975], ["Si", 0.4711, 0.2695, 0.0035], ["Si", 0.7914, 0.9724, 0.9945], ["Si", 0.4875, 0.7773, 0.9941], ["Si", 0.7531, 0.4898, 0.999], ["O", 0.9411, 0.6711, 0.7213], ["O", 0.3287, 0.3407, 0.7413], ["O", 0.2109, 0.0511, 0.6057], ["O", 0.7332, 0.3546, 0.632], ["Sc", 0.0023, 0.8281, 0.821], ["O", 0.2306, 0.7462, 0.4756], ["Sc", 0.6194, 0.2124, 0.5993], ["O", 0.8707, 0.4023, 0.9837], ["O", 0.0124, 0.8477, 0.8841], ["O", 0.6978, 0.7883, 0.8823], ["Sc", 0.3741, 0.5186, 0.7276], ["O", 0.0056, 0.1127, 0.6474], ["O", 0.2011, 0.5623, 0.7119], ["O", 0.5204, 0.3108, 0.5515], ["Sc", 0.4023, 0.6818, 0.6318], ["Sc", 0.3737, 0.3843, 0.5215], ["Sc", 0.9936, 0.305, 0.7738], ["O", 0.5264, 0.9266, 0.7148], ["Sc", 0.6894, 0.2731, 0.7549], ["O", 0.043, 0.5951, 0.6492], ["O", 0.4054, 0.5835, 0.785], ["O", 0.7607, 0.0102, 0.9445], ["Sc", 0.6375, 0.4757, 0.6651], ["O", 0.6699, 0.7072, 0.7642], ["O", 0.2261, 0.3113, 0.6558], ["Sc", 0.3382, 0.7295, 0.5333], ["O", 0.9825, 0.3442, 0.7119], ["Sc", 0.049, 0.4956, 0.9291], ["O", 0.5122, 0.0408, 0.8841], ["O", 0.8765, 0.3698, 0.4319], ["O", 0.5618, 0.6053, 0.619], ["O", 0.8386, 0.6094, 0.6052], ["Sc", 0.6743, 0.041, 0.698], ["O", 0.3829, 0.9078, 0.5453], ["O", 0.7267, 0.6257, 0.6888], ["O", 0.1153, 0.6072, 0.8802], ["O", 0.6337, 0.62, 0.4408], ["Zr", 0.3938, 0.2383, 0.6882], ["O", 0.5616, 0.1837, 0.7181], ["O", 0.8779, 0.4541, 0.7915], ["O", 0.7276, 0.8178, 0.5574], ["Sc", 0.6286, 0.1233, 0.9225], ["Sc", 0.6974, 0.8179, 0.8166], ["O", 0.7153, 0.4269, 0.7252], ["O", 0.9322, 0.4465, 0.8756], ["Sc", 0.5096, 0.2121, 0.8448], ["O", 0.9782, 0.8256, 0.6217], ["O", 0.8147, 0.142, 0.7224], ["O", 0.1302, 0.1746, 0.7775], ["O", 0.6827, 0.9798, 0.7736], ["Sc", 0.8707, 0.7063, 0.6595], ["O", 0.1919, 0.9273, 0.9498], ["Sc", 0.1078, 0.6259, 0.499], ["O", 0.9911, 0.3506, 0.6272], ["O", 0.2916, 0.8248, 0.8699], ["O", 0.8407, 0.9341, 0.8362], ["O", 0.7352, 0.1091, 0.6413], ["Sc", 0.0932, 0.9602, 0.6427], ["Sc", 0.7726, 0.3671, 0.8482], ["O", 0.8869, 0.6881, 0.8101], ["O", 0.4326, 0.6927, 0.6952], ["O", 0.5906, 0.0222, 0.5786], ["O", 0.1592, 0.8683, 0.6967], ["Sc", 0.3534, 0.8896, 0.6975], ["Sc", 0.2746, 0.2868, 0.7971], ["Sc", 0.7562, 0.9523, 0.6047], ["Sc", 0.1329, 0.2245, 0.6044], ["Sc", 0.8521, 0.0458, 0.7827], ["O", 0.9451, 0.0054, 0.477], ["O", 0.8653, 0.0095, 0.5575], ["O", 0.5146, 0.7069, 0.5352], ["Sc", 0.1148, 0.7157, 0.7325], ["O", 0.5092, 0.4369, 0.4755], ["O", 0.122, 0.4097, 0.8031], ["O", 0.388, 0.8753, 0.4374], ["O", 0.8005, 0.7794, 0.4697], ["O", 0.4681, 0.423, 0.6808], ["Sc", 0.5625, 0.8984, 0.5301], ["O", 0.2415, 0.3153, 0.561], ["O", 0.3163, 0.8842, 0.7654], ["O", 0.508, 0.8529, 0.8206], ["O", 0.0254, 0.7578, 0.5339], ["O", 0.5165, 0.7603, 0.9437], ["O", 0.6753, 0.2386, 0.8791], ["Sc", 0.1782, 0.0165, 0.7523], ["Sc", 0.3924, 0.0123, 0.5984], ["Sc", 0.6109, 0.7618, 0.7056], ["O", 0.4583, 0.1691, 0.6322], ["O", 0.3033, 0.0744, 0.7062], ["O", 0.7623, 0.2586, 0.5566], ["Sc", 0.8624, 0.4222, 0.5831], ["O", 0.4682, 0.6513, 0.8661], ["Sc", 0.3387, 0.7394, 0.8153], ["O", 0.2602, 0.3043, 0.4751], ["O", 0.843, 0.2204, 0.8009], ["O", 0.3848, 0.886, 0.9938], ["O", 0.3982, 0.8653, 0.6362], ["Sc", 0.8757, 0.2303, 0.6651], ["O", 0.5673, 0.9898, 0.4756], ["O", 0.0129, 0.9423, 0.7709], ["O", 0.2481, 0.6881, 0.5912], ["O", 0.0092, 0.2485, 0.545], ["O", 0.1211, 0.133, 0.4422], ["O", 0.7344, 0.8633, 0.6666], ["O", 0.0537, 0.3119, 0.9489], ["Sc", 0.1169, 0.3701, 0.5203], ["Zr", 0.8038, 0.5831, 0.7523], ["Sc", 0.6703, 0.6422, 0.568], ["O", 0.607, 0.3355, 0.8059], ["Sc", 0.4842, 0.9847, 0.7766], ["O", 0.7428, 0.2246, 0.4734], ["Sc", 0.4671, 0.857, 0.8861], ["O", 0.6934, 0.5552, 0.9585], ["O", 0.1388, 0.7071, 0.7958], ["O", 0.3776, 0.3758, 0.9859], ["Sc", 0.8737, 0.1524, 0.5211], ["Zr", 0.0208, 0.5434, 0.8314], ["O", 0.2644, 0.5407, 0.5177], ["O", 0.025, 0.6803, 0.9564], ["O", 0.4041, 0.1334, 0.7999], ["O", 0.7398, 0.4976, 0.5381], ["Sc", 0.156, 0.7767, 0.913], ["Sc", 0.6216, 0.6305, 0.9068], ["O", 0.2155, 0.5291, 0.9545], ["Sc", 0.8428, 0.8881, 0.9009], ["Zr", 0.0574, 0.6676, 0.5917], ["Sc", 0.4976, 0.496, 0.8322], ["O", 0.388, 0.3485, 0.8448], ["O", 0.0481, 0.4887, 0.466], ["O", 0.5408, 0.2059, 0.965], ["O", 0.8843, 0.8583, 0.9778], ["Sc", 0.8826, 0.8623, 0.5177], ["O", 0.0317, 0.5156, 0.5534], ["Sc", 0.6568, 0.3546, 0.5135], ["Zr", 0.1, 0.4323, 0.6754], ["O", 0.6656, 0.5103, 0.8612]]}, "structure_after_r2scan": {"lattice_angstrom": [[10.88, 0.0, 0.0], [0.0, 10.88, 0.0], [0.0, 0.0, 31.792]], "sites_fractional": [["Si", 0.013, 0.0334, 0.4324], ["Si", 0.2271, 0.2359, 0.4316], ["Si", 0.9835, 0.4644, 0.4202], ["Si", 0.2757, 0.7818, 0.4284], ["Si", 0.4998, 0.9712, 0.4321], ["Si", 0.7699, 0.2668, 0.4252], ["Si", 0.5294, 0.5172, 0.4316], ["Si", 0.7372, 0.7235, 0.4286], ["Si", 0.1312, 0.3645, 0.3814], ["Si", 0.3825, 0.1249, 0.3933], ["Si", 0.123, 0.884, 0.3896], ["Si", 0.3756, 0.6224, 0.3902], ["Si", 0.6244, 0.3766, 0.3855], ["Si", 0.8743, 0.1219, 0.3846], ["Si", 0.6306, 0.8676, 0.3857], ["Si", 0.8788, 0.6225, 0.3851], ["Si", 0.998, 0.246, 0.3406], ["Si", 0.2532, 0.0054, 0.3452], ["Si", 0.0031, 0.754, 0.344], ["Si", 0.2534, 0.5018, 0.3431], ["Si", 0.4973, 0.2484, 0.3445], ["Si", 0.749, 0.9966, 0.3424], ["Si", 0.4988, 0.7467, 0.3433], ["Si", 0.751, 0.4997, 0.3419], ["Si", 0.125, 0.125, 0.2994], ["Si", 0.375, 0.375, 0.2994], ["Si", 0.125, 0.625, 0.2994], ["Si", 0.375, 0.875, 0.2994], ["Si", 0.625, 0.125, 0.2994], ["Si", 0.875, 0.375, 0.2994], ["Si", 0.625, 0.625, 0.2994], ["Si", 0.875, 0.875, 0.2994], ["Si", 0.0, 0.0, 0.2567], ["Si", 0.25, 0.25, 0.2567], ["Si", 0.0, 0.5, 0.2567], ["Si", 0.25, 0.75, 0.2567], ["Si", 0.5, 0.0, 0.2567], ["Si", 0.75, 0.25, 0.2567], ["Si", 0.5, 0.5, 0.2567], ["Si", 0.75, 0.75, 0.2567], ["Si", 0.125, 0.375, 0.2139], ["Si", 0.375, 0.125, 0.2139], ["Si", 0.125, 0.875, 0.2139], ["Si", 0.375, 0.625, 0.2139], ["Si", 0.625, 0.375, 0.2139], ["Si", 0.875, 0.125, 0.2139], ["Si", 0.625, 0.875, 0.2139], ["Si", 0.875, 0.625, 0.2139], ["Si", 0.0, 0.25, 0.1711], ["Si", 0.25, 0.0, 0.1711], ["Si", 0.0, 0.75, 0.1711], ["Si", 0.25, 0.5, 0.1711], ["Si", 0.5, 0.25, 0.1711], ["Si", 0.75, 0.0, 0.1711], ["Si", 0.5, 0.75, 0.1711], ["Si", 0.75, 0.5, 0.1711], ["Si", 0.125, 0.125, 0.1283], ["Si", 0.375, 0.375, 0.1283], ["Si", 0.125, 0.625, 0.1283], ["Si", 0.375, 0.875, 0.1283], ["Si", 0.625, 0.125, 0.1283], ["Si", 0.875, 0.375, 0.1283], ["Si", 0.625, 0.625, 0.1283], ["Si", 0.875, 0.875, 0.1283], ["Si", 0.0, 0.0028, 0.0833], ["Si", 0.2445, 0.2502, 0.0854], ["Si", 0.9978, 0.5043, 0.0863], ["Si", 0.2519, 0.7451, 0.0849], ["Si", 0.4963, 0.0039, 0.0822], ["Si", 0.7521, 0.2464, 0.0832], ["Si", 0.5011, 0.5032, 0.0851], ["Si", 0.7454, 0.7547, 0.0858], ["Si", 0.1249, 0.384, 0.0439], ["Si", 0.3529, 0.1205, 0.0393], ["Si", 0.1161, 0.8608, 0.0433], ["Si", 0.3804, 0.6267, 0.0392], ["Si", 0.6208, 0.3731, 0.0431], ["Si", 0.885, 0.1323, 0.0349], ["Si", 0.6311, 0.879, 0.0388], ["Si", 0.8626, 0.623, 0.045], ["Si", 0.9848, 0.3016, 0.9952], ["Si", 0.2519, 0.9547, 0.9971], ["Si", 0.9741, 0.7493, 0.0005], ["Si", 0.2707, 0.4808, 0.999], ["Si", 0.4678, 0.2703, 0.0046], ["Si", 0.7877, 0.972, 0.9962], ["Si", 0.4849, 0.776, 0.9959], ["Si", 0.7534, 0.4911, 0.0001], ["O", 0.9388, 0.6809, 0.7244], ["O", 0.3249, 0.3448, 0.7424], ["O", 0.2031, 0.0608, 0.6064], ["O", 0.73, 0.3565, 0.633], ["Sc", 0.9938, 0.8308, 0.8226], ["O", 0.221, 0.7504, 0.4756], ["Sc", 0.6134, 0.2184, 0.5995], ["O", 0.8727, 0.4051, 0.985], ["O", 0.005, 0.845, 0.8857], ["O", 0.6901, 0.7881, 0.8832], ["Sc", 0.3676, 0.5233, 0.727], ["O", 0.9982, 0.1171, 0.649], ["O", 0.191, 0.5623, 0.7157], ["O", 0.5123, 0.318, 0.5523], ["Sc", 0.4088, 0.7006, 0.624], ["Sc", 0.3658, 0.3924, 0.5215], ["Sc", 0.9883, 0.3097, 0.7748], ["O", 0.5226, 0.9226, 0.7158], ["Sc", 0.6812, 0.2736, 0.7559], ["O", 0.041, 0.6041, 0.6512], ["O", 0.4004, 0.5862, 0.7847], ["O", 0.7551, 0.0095, 0.9459], ["Sc", 0.6375, 0.4758, 0.6681], ["O", 0.6615, 0.7158, 0.7629], ["O", 0.2183, 0.3167, 0.6573], ["Sc", 0.3198, 0.7417, 0.5348], ["O", 0.9742, 0.3492, 0.713], ["Sc", 0.0442, 0.4935, 0.9314], ["O", 0.5067, 0.0393, 0.8856], ["O", 0.8764, 0.3696, 0.4356], ["O", 0.5752, 0.6222, 0.6285], ["O", 0.8415, 0.6175, 0.6061], ["Sc", 0.6677, 0.041, 0.6987], ["O", 0.3733, 0.92, 0.5446], ["O", 0.7321, 0.6258, 0.6913], ["O", 0.1093, 0.6057, 0.8821], ["O", 0.6304, 0.6244, 0.4442], ["Zr", 0.3883, 0.2427, 0.6891], ["O", 0.5549, 0.1831, 0.7186], ["O", 0.875, 0.4597, 0.7927], ["O", 0.7197, 0.8225, 0.5577], ["Sc", 0.6234, 0.1225, 0.9236], ["Sc", 0.6905, 0.8205, 0.8173], ["O", 0.7059, 0.4312, 0.7285], ["O", 0.9252, 0.4475, 0.8767], ["Sc", 0.5022, 0.2114, 0.846], ["O", 0.9691, 0.8339, 0.6226], ["O", 0.8071, 0.1427, 0.7236], ["O", 0.1245, 0.1784, 0.7771], ["O", 0.6739, 0.9869, 0.7765], ["Sc", 0.8706, 0.7126, 0.6618], ["O", 0.193, 0.922, 0.9515], ["Sc", 0.0968, 0.6322, 0.4984], ["O", 0.9846, 0.3565, 0.6285], ["O", 0.2864, 0.8212, 0.8714], ["O", 0.833, 0.9385, 0.8384], ["O", 0.7283, 0.1122, 0.6424], ["Sc", 0.087, 0.9658, 0.6427], ["Sc", 0.767, 0.3672, 0.8495], ["O", 0.8723, 0.6946, 0.8118], ["O", 0.4174, 0.6991, 0.6915], ["O", 0.585, 0.0295, 0.579], ["O", 0.152, 0.8777, 0.6975], ["Sc", 0.3485, 0.8905, 0.6968], ["Sc", 0.2686, 0.2884, 0.7978], ["Sc", 0.7531, 0.9579, 0.6048], ["Sc", 0.1263, 0.234, 0.6053], ["Sc", 0.846, 0.0492, 0.7845], ["O", 0.9412, 0.0112, 0.4777], ["O", 0.8595, 0.0163, 0.5578], ["O", 0.4891, 0.7101, 0.5549], ["Sc", 0.1126, 0.7212, 0.7344], ["O", 0.5026, 0.4457, 0.4768], ["O", 0.1168, 0.4106, 0.8057], ["O", 0.3893, 0.8714, 0.4423], ["O", 0.8035, 0.7765, 0.4703], ["O", 0.4667, 0.4241, 0.6822], ["Sc", 0.5537, 0.9048, 0.5327], ["O", 0.2323, 0.3213, 0.5618], ["O", 0.3076, 0.8826, 0.766], ["O", 0.4999, 0.8533, 0.8217], ["O", 0.0192, 0.7646, 0.535], ["O", 0.51, 0.7558, 0.945], ["O", 0.6681, 0.2389, 0.8801], ["Sc", 0.1735, 0.0189, 0.7523], ["Sc", 0.3836, 0.0264, 0.5973], ["Sc", 0.6024, 0.757, 0.7011], ["O", 0.452, 0.1779, 0.6324], ["O", 0.3023, 0.0769, 0.7076], ["O", 0.7533, 0.2626, 0.5567], ["Sc", 0.8599, 0.4172, 0.5813], ["O", 0.4628, 0.6509, 0.8665], ["Sc", 0.3331, 0.7404, 0.8164], ["O", 0.2559, 0.3087, 0.4761], ["O", 0.8379, 0.2244, 0.802], ["O", 0.3877, 0.8901, 0.9952], ["O", 0.3969, 0.8811, 0.6355], ["Sc", 0.8692, 0.2339, 0.6665], ["O", 0.5668, 0.9881, 0.4775], ["O", 0.0074, 0.9468, 0.7732], ["O", 0.236, 0.7024, 0.5918], ["O", 0.993, 0.2652, 0.5467], ["O", 0.1173, 0.1378, 0.4452], ["O", 0.7282, 0.8647, 0.6662], ["O", 0.0517, 0.311, 0.95], ["Sc", 0.1102, 0.3763, 0.5197], ["Zr", 0.7982, 0.5917, 0.7543], ["Sc", 0.6715, 0.6475, 0.5737], ["O", 0.6004, 0.3334, 0.8073], ["Sc", 0.4766, 0.9837, 0.7771], ["O", 0.7353, 0.2293, 0.4742], ["Sc", 0.4616, 0.8552, 0.8876], ["O", 0.6951, 0.5557, 0.9589], ["O", 0.1283, 0.7075, 0.7981], ["O", 0.3741, 0.3764, 0.9869], ["Sc", 0.866, 0.1581, 0.5203], ["Zr", 0.0153, 0.5454, 0.8329], ["O", 0.2532, 0.5475, 0.5195], ["O", 0.0192, 0.6801, 0.9576], ["O", 0.3961, 0.1324, 0.801], ["O", 0.7283, 0.5007, 0.5422], ["Sc", 0.1501, 0.7731, 0.9151], ["Sc", 0.6158, 0.6283, 0.9079], ["O", 0.2107, 0.5325, 0.9564], ["Sc", 0.8357, 0.887, 0.9025], ["Zr", 0.0435, 0.6716, 0.5919], ["Sc", 0.4914, 0.4961, 0.8322], ["O", 0.3824, 0.3489, 0.8457], ["O", 0.0471, 0.4909, 0.4662], ["O", 0.5367, 0.2078, 0.9654], ["O", 0.8811, 0.8585, 0.9799], ["Sc", 0.8773, 0.8685, 0.517], ["O", 0.0227, 0.5206, 0.5533], ["Sc", 0.6478, 0.3609, 0.5134], ["Zr", 0.0921, 0.4387, 0.6767], ["O", 0.6592, 0.5109, 0.8612]]}, "definitions": "The barrier for holes is the channel's valence edge less the insulator's, and that for electrons is the insulator's conduction edge less the channel's. By our own rule, the glass's valence edge passes over one filled level for every 20 anions, which in oxides usually puts it 0.2 to 0.7 eV under the highest, and with nitrogen can put it further. Its conduction edge passes over up to as many empty levels that are spread over fewer than ten atoms.", "run_times": ["r²SCAN and HSE06 on the channel's crystal in our DFT code (8 atoms): 26 s on 16 vCPUs (Intel Xeon).", "melt, quench and vibrations of the glass with PET-MAD, 6 runs (102 atoms): 2,577 to 2,705 s each on 4 vCPUs (AMD EPYC).", "r²SCAN relaxation of the glass in our DFT code, 6 runs (102 atoms): 102 to 229 s each on 16 vCPUs (AMD EPYC, Intel Xeon).", "levels of the glass in our DFT code, once with HSE06 and twice with dielectric-dependent PBE0, 6 runs (102 atoms): 208 to 728 s each on 16 vCPUs (AMD EPYC, Intel Xeon).", "melt and quench of the insulator on the channel with PET-MAD, 10 runs (224 atoms): 572 to 1,196 s each on 16 vCPUs (AMD EPYC, Intel Xeon).", "r²SCAN relaxation of the stack in our DFT code, 10 runs (224 atoms): 102 to 228 s each on 16 vCPUs (AMD EPYC, Intel Xeon)."]}